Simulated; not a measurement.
{"formula": "Sr2MnCrN4", "space_group": "Pmmn", "property": "electric field gradients and quadrupole couplings", "method": {"name": "r²SCAN", "program": "dft", "known_error": "In our tests on 74 crystals, none a known magnet or with a U, 83 quadrupole couplings lay typically 10% from the measured ones, but small ones can be far off, and in four salts with nearly degenerate d orbitals Fe's Mössbauer splittings were mostly 1.6 to 3 times too large."}, "notes": ["The gradients are for atoms at rest. Vzz is the tensor's principal value of largest size. A coupling is the size of eQVzz/h, for the isotope's tabulated quadrupole moment Q (Stone, IAEA, INDC(NDS)-0833, 2021). A site's number counts its element's sites in the structure's order.", "The gradients are those of the magnetic state, whose order, uneven filling of the orbitals or slight distortion can give a site a gradient or an asymmetry that the structure's symmetry forbids. Where it makes a site's atoms differ, the largest is given. An NQR line leaves out the hyperfine field of that order, which would split it.", "The remaining notes are on the crystal's structure and ground state.", "r²SCAN can choose the wrong magnetic order, or give one to a crystal that really has none."], "caution": "Some of these results are doubtful; see the notes after them.", "structure": {"origin_choice": 2, "cell": {"a": 5.661, "b": 6.902, "c": 6.018}, "sites": [["Sr", "4e", 0.25, 0.0026, 0.2531], ["Mn", "2a", 0.25, 0.25, 0.7143], ["Cr", "2b", 0.25, 0.75, 0.6852], ["N", "4e", 0.25, 0.5291, 0.8323], ["N", "4f", 0.5083, 0.25, 0.491]], "relaxed_in": "r²SCAN", "starting_structure": "a calculated one from the Alexandria database"}, "values": {"sites": {"Sr": {"Vzz_1e21_V_per_m2": 10.3, "asymmetry": 0.41, "isotope": "87Sr", "quadrupole_coupling_size_MHz": 76.3, "highest_NQR_line_MHz": 12.5}, "Mn": {"Vzz_1e21_V_per_m2": -3.23, "asymmetry": 0.04, "Vzz_axis": "along b", "isotope": "55Mn", "quadrupole_coupling_size_MHz": 25.8, "highest_NQR_line_MHz": 7.73}, "Cr": {"Vzz_1e21_V_per_m2": -3.72, "asymmetry": 0.13, "isotope": "53Cr", "quadrupole_coupling_size_MHz": 13.5, "highest_NQR_line_MHz": 6.77}, "N1": {"Vzz_1e21_V_per_m2": -1.56, "asymmetry": 0.21, "isotope": "14N", "quadrupole_coupling_size_MHz": 0.773, "highest_NQR_line_MHz": 0.62}, "N2": {"Vzz_1e21_V_per_m2": 1.2, "asymmetry": 0.94, "isotope": "14N", "quadrupole_coupling_size_MHz": 0.595, "highest_NQR_line_MHz": 0.587}}}, "ground_state": {"method": "r²SCAN", "program": "dft", "energy_above_hull_meV_per_atom": 73, "magnetic_order": "antiferromagnetic"}, "notes_on_the_results": {"notes": ["By Löwdin's projections, Mn's d orbitals hold 5.34 electrons, and dxy + dx²−y² − (dxz + dyz)/2 − dz² is −0.01, with z along the axis of Vzz. These counts move charge from anions to cations, so they compare only between sites with like neighbours, and to about 0.03 electron. A positive imbalance makes Vzz more positive, but uneven p orbitals, which aren't counted, often outweigh it.", "Where the asymmetry is near 1, Vzz's sign and axis say little.", "The remaining notes are on the crystal's structure and ground state.", "Without a U, the gap in r²SCAN of a compound with moments on an open d shell can be several times too narrow."]}, "run_times": {"this_property": ["r²SCAN single point with electric field gradients (32 atoms, 90 k-points, spin-polarised): 62 s on 16 vCPUs (Intel Xeon).", "r²SCAN single point (32 atoms, 90 k-points, spin-polarised): 92 s on 16 vCPUs (Intel Xeon).", "Together these used 41 vCPU-minutes."]}}